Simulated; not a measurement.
{"formula": "WMoS4", "space_group": "Amm2", "property": "point defect", "of": {"defect": "interstitial H"}, "method": {"name": "r²SCAN+rVV10 supercell at one k-point, searched from several starting structures in PBEsol, corrected for its size, and set against HSE06's band edges", "program": "VASP 6.6.1, with our DFT code for the band edges and the permittivity, and pydefect 0.10.1 for the correction", "known_error": "Hydrogen's levels were 0.07 eV from measured ones on average in eight semiconductors; formation energies were 0.5 eV off for Schottky and Frenkel pairs, nearly all in halides, and a like calculation of neutral oxygen vacancies was 0.8 eV off."}, "notes": ["Charges from +1 to −1 were calculated, in a supercell of 54 atoms whose images lie 9.5 Å apart. There, at one mean-value k-point, away from Γ, VASP relaxed 15 defect structures with PBEsol, and then, with r²SCAN+rVV10, the best at each charge that the defect held. A relaxation stops, often at its first step in the second functional, once it is predicted to gain under 4 meV more in the first or 8 meV in the second, and that gain is counted. One that runs out of steps may have up to 50 meV left. The size correction (after Kumagai and Oba) uses a static permittivity of 5.3 to 14.0 by axis.", "H₂ is taken as no richer than at 1000 K and 1 bar, and all else is at 0 K. Steam and hydrogen's other gaseous compounds are counted only as solids at 0 K, so in a crystal that hydrogen reduces easily the true formation energy is higher.", "Only its likeliest places were calculated, so a lower one may have been missed. Only the nearest neighbours are listed, so longer bonds may be left out.", "The remaining notes are on the crystal's structure and ground state.", "The gap in r²SCAN+rVV10 is typically 20 to 30% too narrow, by our tests."], "caution": "Some of these results are doubtful; see the notes after them.", "structure": {"cell": {"a": 3.179, "b": 12.642, "c": 5.488}, "sites": [["W", "2a", 0, 0, 0], ["Mo", "2b", 0.5, 0, 0.4978], ["S", "4d", 0, 0.1233, 0.3319], ["S", "4e", 0.5, 0.1231, 0.8329]], "relaxed_in": "r²SCAN+rVV10", "starting_structure": "a calculated one from the Open Quantum Materials Database"}, "values": {"host_band_gap_eV": 1.53, "stable_charges": [1, 0, -1], "transition_levels": [{"charges": "+1/0", "above_valence_band_eV": 0.96, "below_conduction_band_eV": 0.57}, {"charges": "0/-1", "above_valence_band_eV": 1.22, "below_conduction_band_eV": 0.31}], "formation_energy_with_fermi_level_at_valence_band_top_eV": {"+1": 1.38, "0": 2.34, "-1": 3.56}, "formation_energy_with_fermi_level_in_mid_gap_eV": 2.14, "growth_for_these_energies": {"favours_the_defect": "most", "chemical_potentials_from_elements_at_0_K_eV": {"H": -0.71}, "in_equilibrium_with": ["H₂ gas at 1000 K and 1 bar"]}, "unpaired_electrons": {"+1": 0, "0": 1, "-1": 0}, "capture_of_a_carrier": {"charge_before": 0, "captures": "hole", "zero_phonon_line_eV": 0.96, "relaxation_energy_eV": 0.51, "mean_phonon_energy_meV": null, "huang_rhys_factor": null, "classical_barrier_to_nonradiative_capture_eV": null, "emission_peak_if_radiative_eV": 0.46, "emission_width_at_300_K_eV": 0.42}}, "ground_state": {"method": "r²SCAN+rVV10", "program": "our DFT code", "energy_above_hull_meV_per_atom": 3, "magnetic_order": "none"}, "notes_on_the_results": {"notes": ["Aligned by the mean electrostatic potential, HSE06's valence-band top lies 0.26 eV below r²SCAN+rVV10's, and its conduction-band bottom 0.14 eV above r²SCAN+rVV10's, whose gap is 1.13 eV with the supercell's settings. These values leave out spin–orbit coupling, which narrows the ground state's gap by 0.04 eV. Unless it is said below, a deep level stays put while those edges move, so its depth changes by that edge's shift.", "At a charge of +1, it has 2 Mo at 1.85 Å and 1 W at 1.87 Å. At a charge of 0, with one unpaired electron and 63% of the atoms' spin on one Mo, it has 1 S at 1.40 Å. At a charge of −1, it has 1 S at 1.42 Å.", "At a charge of 0 the defect can capture a hole from the valence-band top, which frees 0.96 eV. The atoms then rearrange, by 4.5 amu^½ Å in mass-weighted distance, and give 0.51 eV to phonons, so the emission peaks at 0.46 eV. An atom moves by 1.5 Å or more, so that distance is too long if a like site lies nearer. By the forces that set off that motion, the phonons' mean energy is 43 meV, and so the Huang–Rhys factor is 12. That makes the band 0.35 eV wide at half its height in the cold, and 0.42 eV at 300 K. The two states' parabolas cross 0.10 eV up, which is the classical barrier to capture without light. Any error in HSE06's gap passes into these energies. One pair of parabolas doesn't describe so long a move, so the phonons' energy, the Huang–Rhys factor and the barrier can't be trusted. In our tests in GaN, this method's emission peaks were 0.15 to 0.9 eV too low.", "The remaining notes are on the crystal's structure and ground state.", "The crystal's relaxation moved far from the starting structure."]}, "run_times": {"this_property": ["Our DFT code, r²SCAN single point, 2 runs (6 atoms): 4 s (105 k-points) and 7 s (324 k-points) on 4 vCPUs (AMD EPYC).", "Our DFT code, r²SCAN single point with band energies, 4 runs (6 atoms): from 5 s (105 k-points, bands at 39 k-points) to 9 s (243 k-points, bands at 4 k-points) on 4 vCPUs (AMD EPYC), summing to 31 s.", "Our DFT code, HSE06 single point with band energies (6 atoms, 150 k-points, bands at 4 k-points): 50 s on 16 vCPUs (AMD EPYC).", "Our DFT code, r²SCAN DFPT Γ-point phonons, permittivity and Born charges with their ground state (6 atoms, 168 k-points, further k-points of its own for the field's response): 18 s on 16 vCPUs (AMD EPYC).", "pydefect, finite-size charge corrections, 24 runs: 2 to 5 s each on 4 vCPUs, summing to 65 s.", "Its runs, timed or not, include those on the perfect crystal, and any on an element, but not those behind its hull of competing phases."]}}